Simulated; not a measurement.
{"formula": "Sr5Ca3Mn6Fe2O24", "space_group": "Pm", "property": "orbital make-up of the electronic states", "method": {"name": "r²SCAN+U (U = 1.7 eV on Mn and 2.5 eV on Fe), with Löwdin's projections of the states", "program": "our DFT code", "known_error": "In our tests on eleven compounds of Cr to Ni, VASP's U, which acts on other orbitals than our DFT code's, gave the d states 1 to 9 points more of the valence edge, in one made the lowest empty state another band's, and moved the d states' centre up by up to 0.4 eV and the anion's p down by up to 0.6 in the five where those were compared, while another choice of orbitals often changes a share by 10 to 60% of itself."}, "notes": ["Our DFT code projects the states on free atoms' orbitals, made orthogonal by Löwdin's method, and our own script averages over energy, so counts and shares are approximate.", "A shell's centre is the mean energy of the middle 80% of its filled states, over all its element's atoms, and its marks are the means around their 10% and 90% points. Its count includes its share of the bonds, so a formally empty shell has one too.", "What a shell has below the lowest energy that is counted, as in the 2s bands of N, O and F, is left out, so its count can be short.", "Energies are from the Fermi level, and states are counted down to −12 eV. A shell may have gaps between its marks, so its centre is a mean and needn't be a level. Weight in a distant band can pull a mark far out, and the centre too.", "The U lowers the filled states of the shell that it acts on and raises the empty ones, so these figures depend on its size.", "Densities of states are of both spins, and are converged to about 5%, except beside narrow peaks and in dips. Those at the Fermi level are averaged over about 0.1 eV, so beside a steep edge they take in its tail.", "The rest of the states lies in shells that aren't named, such as most elements' outer s, or in no orbital, as between the atoms. Most metals' empty p shells aren't projected on, so their neighbours' counts and shares take in part of that weight.", "The empty d shells of Sr and Ca are projected on for the shares, and not for the counts.", "The d shells of Sr and Ca are wide enough to take in part of the neighbours' states, so their weight at the Fermi level can be too high.", "The remaining notes are on the crystal's structure and ground state.", "r²SCAN+U can choose the wrong magnetic order, or give one to a crystal that really has none."], "caution": "The crystal's structure or ground state is in some doubt; see the notes after the results.", "structure": {"cell": {"a": 7.617, "b": 7.556, "c": 7.575, "beta": 90.06}, "sites": [["Sr", "1a", 0, 0, 0], ["Sr", "1a", 0.0073, 0, 0.5006], ["Sr", "1a", 0.5025, 0, 0.5005], ["Sr", "1b", -0.0026, 0.5, 0.4997], ["Sr", "1b", 0.9861, 0.5, 0.9993], ["Ca", "1a", 0.4952, 0, 1.0005], ["Ca", "1b", 0.4996, 0.5, 0.5], ["Ca", "1b", 0.4842, 0.5, 0.999], ["Mn", "2c", 0.2499, 0.2517, 0.249], ["Mn", "2c", 0.2503, 0.2519, 0.7506], ["Mn", "2c", 0.7435, 0.2512, 0.7507], ["Fe", "2c", 0.7437, 0.251, 0.2496], ["O", "1a", 0.2609, 0, 0.2714], ["O", "1a", 0.2653, 0, 0.7288], ["O", "1a", 0.7218, 0, 0.784], ["O", "1a", 0.7279, 0, 0.219], ["O", "1b", 0.2395, 0.5, 0.2159], ["O", "1b", 0.2346, 0.5, 0.7835], ["O", "1b", 0.758, 0.5, 0.7183], ["O", "1b", 0.7529, 0.5, 0.278], ["O", "2c", -0.0032, 0.2373, 0.7634], ["O", "2c", 0.2391, 0.2767, 0.5004], ["O", "2c", 0.2714, 0.223, -0.0004], ["O", "2c", 0.4959, 0.2746, 0.7325], ["O", "2c", 0.4952, 0.2689, 0.2676], ["O", "2c", 0.7232, 0.2812, -0.0019], ["O", "2c", 0.7586, 0.2228, 0.5018], ["O", "2c", 0.998, 0.242, 0.2372]], "relaxed_in": "r²SCAN+U (U = 1.7 eV on Mn and 2.5 eV on Fe)", "starting_structure": "a calculated one from the Materials Project"}, "values": {"filled_shells": {"Mn 3d": {"electrons_per_atom": 4.8, "centre_eV": -4.18, "lower_mark_eV": -5.6, "upper_mark_eV": -1.1}, "Fe 3d": {"electrons_per_atom": 5.6, "centre_eV": -5.85, "lower_mark_eV": -7.1, "upper_mark_eV": -2.0}, "O 2p": {"electrons_per_atom": 5.1, "centre_eV": -2.5, "lower_mark_eV": -5.3, "upper_mark_eV": -0.6}}, "states_at_the_fermi_level_per_eV_per_atom": 0.063, "mean_states_per_eV_per_atom_in_ranges_from_the_fermi_level": {"−1.5 to 0 eV": 0.88, "−0.3 to 0 eV": 0.2, "0 to 0.3 eV": 0.051, "0 to 1.5 eV": 0.066}, "shares_at_the_fermi_level_percent": {"O 2p": 77, "Fe 3d": 11, "Mn 3d": 7, "Sr 4d": 1, "the rest": 4}, "states_at_the_fermi_level_per_eV_per_atom_of_its_element": {"Sr 4d": 0.003, "Ca 3d": 0.003, "Mn 3d": 0.028, "Fe 3d": 0.14, "O 2p": 0.081}}, "ground_state": {"method": "r²SCAN+U", "program": "our DFT code", "energy_above_hull_meV_per_atom": 41, "magnetic_order": "ferrimagnetic", "kind_of_order_is_decided_in_this_method": false}, "notes_on_the_results": {"notes": ["Within 1.5 eV of the Fermi level the density of states, per eV and atom and averaged over about 0.1 eV, is highest (1.24) at −1.20 eV. It stays above half of that from −1.98 to −0.38 eV, which reaches beyond those 1.5 eV. Within 1.5 eV of the Fermi level it is lowest (0.045) at +0.60 eV.", "The remaining notes are on the crystal's structure and ground state.", "The magnetic order is undecided, since the lowest states are too close to rank with confidence.", "The electrons with a U may settle in several states, and this is the lowest that a search found in this cell.", "The crystal comes out as a metal with its U, which suits insulators: a U favours moments, and an order of charges or orbitals that would open a gap can be missed."]}, "run_times": {"this_property": ["Our DFT code, r²SCAN+U single point with density of states, 2 runs (40 atoms, 5×5×5 k-mesh, 9×9×9 k-mesh for the density of states, spin-polarised): 15 to 17 min each on 16 vCPUs.", "Of these, the runs added for the analysis of the shells (methods run: r²SCAN+U) used 4.5 vCPU-hours.", "Of these, the runs added for the analysis of the Fermi level (methods run: r²SCAN+U) used 4.1 vCPU-hours.", "A calculation may also rest on runs that weren't added for it."]}}